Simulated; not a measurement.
{"formula": "KCuRhF6", "space_group": "Imma", "property": "electric field gradients and quadrupole couplings", "method": {"name": "r²SCAN+U (U = 3 eV on Cu)", "program": "dft", "known_error": "In our tests on 74 crystals, none a known magnet or with a U, 83 quadrupole couplings lay typically 10% from the measured ones, but small ones can be far off, and in four salts with nearly degenerate d orbitals Fe's Mössbauer splittings were mostly 1.6 to 3 times too large."}, "notes": ["The gradients are for atoms at rest. Vzz is the tensor's principal value of largest size. A coupling is the size of eQVzz/h, for the isotope's tabulated quadrupole moment Q (Stone, IAEA, INDC(NDS)-0833, 2021). A site's number counts its element's sites in the structure's order.", "The gradients are those of the magnetic state, whose order, uneven filling of the orbitals or slight distortion can give a site a gradient or an asymmetry that the structure's symmetry forbids. Where it makes a site's atoms differ, the largest is given. An NQR line leaves out the hyperfine field of that order, which would split it.", "The remaining notes are on the crystal's structure and ground state.", "In our tests on five chlorides and bromides, the gap in r²SCAN with a U was up to 1.5 eV too narrow. We have tested no fluoride, whose gap may be several eV too narrow.", "r²SCAN+U can choose the wrong magnetic order, or give one to a crystal that really has none.", "Where Cu is beyond divalent, the gap and the moments can be false: r²SCAN with a U gave both to LaCuO₃, whose films are paramagnetic metals (Wang et al., arXiv:2504.07369, 2025)."], "caution": "The crystal's structure or ground state is in some doubt; see the notes after the results.", "structure": {"cell": {"a": 6.983, "b": 7.27, "c": 10.776}, "sites": [["K", "4e", 0, 0.25, 0.5682], ["Cu", "4c", 0.25, 0.25, 0.25], ["Rh", "4a", 0, 0, 0], ["F", "4e", 0, 0.25, 0.3097], ["F", "4e", 0, 0.25, 0.9257], ["F", "16j", 0.213, 0.0473, 0.1164]], "relaxed_in": "r²SCAN+U (U = 3 eV on Cu)", "starting_structure": "a calculated one from the Alexandria database"}, "values": {"sites": {"K": {"Vzz_1e21_V_per_m2": 0.34, "asymmetry": 0.79, "isotope": "39K", "quadrupole_coupling_size_MHz": 0.497, "highest_NQR_line_MHz": 0.273}, "Cu": {"Vzz_1e21_V_per_m2": 27.6, "asymmetry": 0.03, "Vzz_axis": "towards a neighbouring F", "isotope": "63Cu", "quadrupole_coupling_size_MHz": 147, "highest_NQR_line_MHz": 73.4}, "Rh": {"Vzz_1e21_V_per_m2": 4.8, "asymmetry": 0.34}, "F1": {"Vzz_1e21_V_per_m2": 12.2, "asymmetry": 0.47}, "F2": {"Vzz_1e21_V_per_m2": 16.2, "asymmetry": 0.7}, "F3": {"Vzz_1e21_V_per_m2": 14.4, "asymmetry": 0.38}}}, "ground_state": {"method": "r²SCAN+U", "program": "dft", "energy_above_hull_meV_per_atom": 16, "magnetic_order": "antiferromagnetic"}, "notes_on_the_results": {"notes": ["Among the atoms of Cu, Vzz lies along 2 different directions.", "By Löwdin's projections, Cu's d orbitals hold 9.14 electrons, and dxy + dx²−y² − (dxz + dyz)/2 − dz² is +0.80, with z along the axis of Vzz. These counts move charge from anions to cations, so they compare only between sites with like neighbours, and to about 0.03 electron. A positive imbalance makes Vzz more positive, but uneven p orbitals, which aren't counted, often outweigh it.", "The remaining notes are on the crystal's structure and ground state.", "The electrons with a U may settle in several states, and this is the lowest that a search found in this cell."]}, "run_times": {"this_property": ["r²SCAN+U single point with electric field gradients (18 atoms, 144 k-points, spin-polarised): 50 s on 16 vCPUs (Intel Xeon).", "r²SCAN+U single point (18 atoms, 144 k-points, spin-polarised): 59 s on 16 vCPUs (Intel Xeon).", "Together these used 29 vCPU-minutes."]}}